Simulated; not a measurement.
{"material": "amorphous SiO₂/largely crystalline HfO₂ with an oxide layer of 75% Lu and 25% Nb", "family": "dipole layers between amorphous silica and largely crystalline hafnia", "design": {"dopant": "Lu", "codopant": "Nb", "share": 25}, "added_cations_1e14_per_cm2": {"Lu": 5.44, "Nb": 1.81}, "method": "Learned potentials made this structure. NEP89 quenched the two films, and PET-MAD relaxed them, and then, with every mass set to 25 u, melted the middle of the stack at 5000 K, held it at 3200 K for 4.5 ps, cooled it to 1400 K in 9 ps and then to 100 K, and relaxed it. r²SCAN at 500 eV (PAW, Γ point, dipole correction) then relaxed it for up to 12 steps, towards 0.12 eV/Å. Atoms tagged 0 stayed where the potentials put them, and those tagged 2 moved as one body. The undoped stacks' and crystalline oxides' values were calculated beforehand in the DFT code, with the same PAW files. A threshold shift is the vacuum step of a blank, which is the same stack with a layer of HfO₂, less this stack's.", "check_against_measurements": "This method missed its check: for six elements, differences between mean shifts were 0.32 V off, where 0.25 was allowed and predicting no change gives 0.44. That supports a large change's direction, and not its size. The other quantities are unchecked. No measured shift was compared for Lu. No measured shift was compared for Nb.", "limits": "There is no silicon channel, gate metal or fixed charge, and the layer was put at the interface by hand. The potentials have no explicit long-range electrostatics. PET-MAD's energies favour large dipoles more than r²SCAN's do, so it probably exaggerates differences between layers. The slab's free faces can set its gap. The melt's height is fixed by an assumed volume for each oxide, which the added thickness mostly repeats.", "note": "This is one small glass. Its step scatters from glass to glass by 0.6 to 1.2 V, depending on the layer, so only the mean of many is a prediction. A state's shares are as the DFT code divides it among the atoms, and another division would give other shares.", "zero_of_the_shifts": "The blank only adds HfO₂ to HfO₂, which should shift nothing, yet its vacuum step lies 0.26 ± 0.05 V from that of the stack with no layer, for an unknown cause. So the zero of these shifts is unsure by about that much, and those from the blank were mostly more negative than the measured ones. This layer's mean shift is negative from the blank and positive from the stack with no layer, so the calculation doesn't show which way it moves a threshold.", "threshold_shift_of_all_cells_V": {"mean": -0.088, "standard_error": 0.078, "cells": 126, "mean_from_the_stack_with_no_layer": 0.186}, "r2SCAN": {"vacuum_step_hafnia_less_silica_eV": -0.542, "slab_gap_eV": 3.277, "highest_filled_state_shares": {"O": 0.95, "Si": 0.0, "Hf": 0.05, "Lu": 0.0, "Nb": 0.0}, "lowest_empty_state_shares": {"O": 0.32, "Si": 0.01, "Hf": 0.03, "Lu": 0.01, "Nb": 0.63}, "threshold_shift_V": -0.434, "largest_force_left_eV_per_angstrom": 0.093, "dopants": {"Lu": {"effective_coordination_number": 4.97, "oxygen_bond_angstrom": 2.21, "share_of_its_oxygens_on_Si": 0.52, "share_of_its_oxygens_on_Hf": 0.56}, "Nb": {"effective_coordination_number": 4.82, "oxygen_bond_angstrom": 1.949, "share_of_its_oxygens_on_Si": 0.2, "share_of_its_oxygens_on_Hf": 0.7}}, "Si_O_Si_bridges": 40, "oxygens_on_one_Si": 16, "O_O_bonds": 0}, "structure_from_the_learned_potentials": {"cell_angstrom": [10.5, 10.5, 29.0], "elements": "O O O O O O Si O Si Si Si O O O O O Si Si Si O O O O O O Si Si Si O O O Si O O O O Si O O O O Si O O O O Si Si O O Si Si O O Si O O O O O Si Si Si Si O O O Si O O O Si O O Hf O O Hf O Hf O O O Hf O Hf O O O O Hf O Hf Hf Hf Hf O O O O O O Hf O O O Hf O Hf O O O O Hf O O Hf Hf O O O Hf O O Hf O Hf O O O Hf Hf O O O Hf Hf O O O O Hf O O Lu O O O O Nb O Lu O O Lu Lu O O O Lu O O O Lu Nb O", "tags": "1011100110110100010100100110001000010111100100001000111100111110010101012111221222212211122121112112112221111211222212122112211221112212211122211111111111111111111111", "positions_angstrom": [[8.028, 2.751, 9.57], [5.072, 6.774, 6.379], [5.218, 6.417, 9.922], [8.463, 4.04, 11.689], [10.47, 9.04, 12.339], [7.881, 7.636, 6.041], [1.552, 8.604, 6.384], [8.282, 7.53, 13.142], [4.147, 5.249, 9.7], [4.148, 9.952, 6.216], [7.111, 0.569, 11.411], [3.052, 5.658, 10.893], [2.979, 3.093, 6.286], [2.862, 5.249, 16.624], [3.766, 5.393, 8.108], [9.77, 1.144, 8.473], [4.413, 2.364, 6.517], [9.379, 6.19, 16.416], [8.202, 1.289, 8.877], [4.61, 3.735, 10.102], [1.189, 4.68, 7.868], [5.832, 3.13, 6.209], [10.302, 2.561, 13.089], [2.469, 7.542, 7.248], [9.342, 5.638, 5.32], [1.823, 6.785, 11.067], [6.532, 0.1, 15.725], [9.357, 4.074, 5.767], [6.7, 7.83, 8.233], [0.802, 9.751, 7.247], [1.049, 6.729, 9.657], [0.252, 5.694, 8.729], [4.373, 0.968, 5.669], [9.897, 6.681, 7.728], [2.63, 5.498, 5.785], [7.481, 5.39, 9.475], [3.447, 0.871, 8.67], [1.699, 0.455, 12.346], [0.72, 10.033, 9.949], [5.923, 1.723, 11.562], [1.027, 6.156, 12.319], [7.42, 2.819, 6.489], [1.883, 1.278, 8.487], [3.879, 2.904, 12.433], [0.444, 3.66, 5.679], [4.423, 2.023, 8.106], [1.805, 4.212, 6.411], [0.62, 0.262, 8.487], [6.825, 9.706, 12.185], [3.784, 10.035, 7.809], [9.432, 7.019, 6.188], [6.34, 7.835, 6.655], [5.714, 6.646, 16.694], [9.93, 4.693, 9.672], [6.723, 6.83, 9.536], [2.242, 8.358, 11.292], [8.34, 2.939, 5.081], [7.462, 1.465, 7.422], [5.823, 7.394, 13.115], [3.776, 1.085, 10.27], [4.481, 2.364, 11.028], [8.447, 4.226, 10.062], [7.006, 8.074, 12.269], [3.541, 6.37, 6.834], [8.438, 3.956, 7.165], [7.462, 0.236, 9.838], [2.795, 9.296, 5.511], [8.759, 2.765, 12.668], [5.598, 9.187, 6.091], [7.327, 7.682, 10.731], [0.24, 7.899, 5.644], [1.168, 9.626, 11.465], [7.732, 3.242, 21.901], [0.954, 3.268, 18.293], [2.686, 6.801, 19.78], [8.89, 10.428, 18.223], [7.731, 10.243, 21.901], [3.893, 1.488, 22.398], [3.531, 2.989, 17.874], [1.228, 6.738, 23.493], [7.775, 1.49, 23.858], [10.26, 6.74, 22.099], [10.259, 3.239, 22.101], [10.223, 1.595, 18.583], [2.522, 4.988, 23.869], [1.228, 3.238, 23.494], [3.705, 8.708, 15.892], [2.592, 6.7, 14.358], [9.17, 7.554, 15.513], [7.775, 4.99, 23.856], [6.482, 3.237, 23.488], [3.64, 8.584, 20.341], [9.145, 4.989, 22.386], [2.482, 3.18, 19.696], [5.037, 1.697, 18.487], [7.704, 10.033, 19.765], [0.082, 1.488, 23.914], [1.145, 8.32, 19.614], [3.516, 7.324, 17.989], [5.335, 1.487, 23.919], [3.819, 1.639, 20.16], [1.87, 3.447, 14.446], [1.228, 10.237, 23.494], [0.081, 4.989, 23.915], [2.481, 6.741, 21.912], [8.622, 2.9, 18.029], [9.872, 6.705, 19.739], [8.87, 4.952, 20.227], [8.238, 2.93, 16.009], [10.258, 10.238, 22.102], [9.034, 1.598, 20.262], [1.254, 1.343, 19.914], [5.006, 10.238, 22.106], [6.482, 6.737, 23.487], [2.522, 1.491, 23.87], [5.335, 8.487, 23.919], [5.219, 8.485, 17.453], [9.145, 1.488, 22.386], [0.774, 0.187, 17.512], [2.48, 3.242, 21.911], [7.732, 6.742, 21.901], [7.648, 3.217, 19.772], [3.378, 10.328, 18.113], [2.523, 8.49, 23.868], [3.894, 8.488, 22.396], [8.998, 8.493, 20.308], [2.346, 10.211, 16.349], [5.335, 4.988, 23.919], [7.774, 8.489, 23.855], [6.583, 1.305, 19.71], [2.222, 9.995, 19.794], [1.345, 3.858, 16.377], [0.081, 8.487, 23.916], [5.006, 3.238, 22.106], [4.726, 4.521, 14.622], [6.482, 10.237, 23.488], [9.146, 8.488, 22.385], [0.368, 5.618, 16.065], [6.343, 8.843, 19.014], [0.394, 0.1, 14.83], [5.006, 6.737, 22.104], [3.893, 4.988, 22.397], [2.48, 10.244, 21.912], [3.521, 4.929, 20.2], [5.558, 2.624, 14.012], [8.395, 1.322, 12.022], [9.199, 6.726, 17.909], [5.669, 0.258, 17.127], [7.768, 3.018, 13.942], [2.549, 7.12, 16.116], [8.056, 0.754, 15.785], [3.065, 4.816, 13.34], [5.965, 3.598, 18.76], [8.251, 5.123, 15.896], [4.967, 4.576, 16.867], [9.58, 9.66, 16.384], [6.728, 8.95, 15.857], [10.281, 2.621, 15.962], [6.204, 2.887, 16.183], [6.888, 6.993, 14.896], [1.054, 5.714, 19.479], [5.706, 0.617, 14.482], [2.732, 1.182, 15.105], [10.326, 7.44, 13.535], [1.202, 1.476, 13.902], [1.143, 8.406, 16.199]]}, "structure_after_r2SCAN": {"cell_angstrom": [10.5, 10.5, 29.0], "elements": "O O O O O O Si O Si Si Si O O O O O Si Si Si O O O O O O Si Si Si O O O Si O O O O Si O O O O Si O O O O Si Si O O Si Si O O Si O O O O O Si Si Si Si O O O Si O O O Si O O Hf O O Hf O Hf O O O Hf O Hf O O O O Hf O Hf Hf Hf Hf O O O O O O Hf O O O Hf O Hf O O O O Hf O O Hf Hf O O O Hf O O Hf O Hf O O O Hf Hf O O O Hf Hf O O O O Hf O O Lu O O O O Nb O Lu O O Lu Lu O O O Lu O O O Lu Nb O", "tags": "1011100110110100010100100110001000010111100100001000111100111110010101012111221222212211122121112112112221111211222212122112211221112212211122211111111111111111111111", "positions_angstrom": [[8.031, 2.757, 9.542], [5.072, 6.774, 6.379], [5.216, 6.424, 9.922], [8.395, 4.054, 11.654], [10.392, 8.988, 12.252], [7.881, 7.636, 6.041], [1.552, 8.604, 6.384], [8.246, 7.597, 13.144], [4.137, 5.262, 9.707], [4.148, 9.952, 6.216], [7.066, 0.565, 11.367], [3.034, 5.683, 10.88], [2.979, 3.093, 6.286], [2.764, 5.105, 16.513], [3.766, 5.393, 8.108], [9.77, 1.144, 8.473], [4.413, 2.364, 6.517], [9.298, 6.038, 16.405], [8.202, 1.289, 8.877], [4.588, 3.741, 10.083], [1.189, 4.68, 7.868], [5.832, 3.13, 6.209], [10.236, 2.591, 13.018], [2.469, 7.542, 7.248], [9.342, 5.638, 5.32], [1.794, 6.806, 11.046], [6.33, 0.029, 15.637], [9.357, 4.074, 5.767], [6.7, 7.83, 8.233], [0.802, 9.751, 7.247], [1.06, 6.752, 9.615], [0.252, 5.694, 8.729], [4.373, 0.968, 5.669], [9.897, 6.681, 7.728], [2.63, 5.498, 5.785], [7.46, 5.382, 9.42], [3.447, 0.871, 8.67], [1.567, 0.435, 12.426], [0.734, 10.036, 9.943], [5.898, 1.743, 11.518], [0.949, 6.142, 12.239], [7.42, 2.819, 6.489], [1.883, 1.278, 8.487], [3.81, 2.902, 12.386], [0.444, 3.66, 5.679], [4.423, 2.023, 8.106], [1.805, 4.212, 6.411], [0.62, 0.262, 8.487], [6.753, 9.705, 12.13], [3.784, 10.035, 7.809], [9.432, 7.019, 6.188], [6.34, 7.835, 6.655], [5.583, 6.556, 16.616], [9.92, 4.704, 9.67], [6.72, 6.826, 9.529], [2.219, 8.369, 11.317], [8.34, 2.939, 5.081], [7.462, 1.465, 7.422], [5.793, 7.355, 13.027], [3.757, 1.075, 10.265], [4.444, 2.37, 11.004], [8.428, 4.236, 10.032], [6.985, 8.082, 12.235], [3.541, 6.37, 6.834], [8.438, 3.956, 7.165], [7.417, 0.234, 9.796], [2.795, 9.296, 5.511], [8.697, 2.756, 12.601], [5.598, 9.187, 6.091], [7.358, 7.664, 10.714], [0.24, 7.899, 5.644], [1.122, 9.631, 11.478], [7.357, 3.108, 21.846], [0.615, 3.125, 18.288], [2.375, 6.675, 19.732], [8.583, 10.286, 18.182], [7.357, 10.109, 21.847], [3.518, 1.354, 22.344], [3.132, 2.853, 17.749], [0.853, 6.604, 23.439], [7.401, 1.356, 23.804], [9.885, 6.606, 22.045], [9.884, 3.105, 22.047], [9.927, 1.431, 18.597], [2.148, 4.854, 23.815], [0.854, 3.104, 23.439], [3.404, 8.59, 15.87], [2.29, 6.652, 14.346], [9.045, 7.368, 15.468], [7.4, 4.856, 23.802], [6.108, 3.103, 23.434], [3.295, 8.464, 20.286], [8.771, 4.855, 22.331], [2.128, 3.054, 19.683], [4.664, 1.524, 18.417], [7.38, 9.902, 19.708], [-0.293, 1.354, 23.86], [0.83, 8.194, 19.553], [3.282, 7.175, 17.936], [4.961, 1.353, 23.865], [3.475, 1.534, 20.102], [1.762, 3.395, 14.419], [0.854, 10.103, 23.44], [-0.294, 4.855, 23.861], [2.107, 6.607, 21.858], [8.377, 2.753, 17.97], [9.538, 6.559, 19.704], [8.519, 4.808, 20.162], [8.146, 2.81, 15.942], [9.883, 10.104, 22.048], [8.665, 1.452, 20.214], [0.914, 1.219, 19.944], [4.632, 10.104, 22.052], [6.107, 6.603, 23.433], [2.148, 1.357, 23.816], [4.96, 8.353, 23.864], [4.982, 8.368, 17.324], [8.771, 1.354, 22.332], [0.518, 0.006, 17.584], [2.106, 3.108, 21.856], [7.358, 6.608, 21.846], [7.312, 3.063, 19.687], [3.121, 10.25, 18.091], [2.148, 8.356, 23.813], [3.52, 8.354, 22.342], [8.643, 8.349, 20.25], [2.058, 10.076, 16.348], [4.96, 4.854, 23.864], [7.4, 8.355, 23.801], [6.228, 1.163, 19.607], [1.889, 9.868, 19.737], [1.364, 3.606, 16.433], [-0.294, 8.353, 23.861], [4.632, 3.104, 22.052], [4.652, 4.55, 14.519], [6.108, 10.103, 23.434], [8.771, 8.354, 22.331], [0.333, 5.493, 16.241], [6.018, 8.746, 18.924], [0.203, -0.054, 14.836], [4.632, 6.603, 22.05], [3.518, 4.854, 22.343], [2.106, 10.11, 21.857], [3.182, 4.792, 20.153], [5.505, 2.625, 13.929], [8.368, 1.308, 11.943], [8.941, 6.609, 17.856], [5.398, 0.168, 16.998], [7.698, 2.953, 13.864], [2.247, 6.955, 16.133], [7.867, 0.651, 15.735], [2.922, 4.77, 13.324], [5.639, 3.435, 18.64], [8.223, 4.949, 15.839], [4.859, 4.508, 16.769], [9.325, 9.5, 16.363], [6.549, 8.875, 15.759], [10.216, 2.452, 15.812], [6.118, 2.877, 16.034], [6.813, 6.891, 14.819], [0.738, 5.598, 19.433], [5.553, 0.597, 14.382], [2.437, 1.17, 15.259], [10.324, 7.438, 13.531], [0.971, 1.44, 13.992], [0.859, 8.274, 16.225]]}, "run_times": ["melt and quench of 2 cells with the learned potential PET-MAD, 64 runs (166 atoms): 3,004 to 6,030 s each on 4 vCPUs (AMD EPYC).", "r²SCAN relaxation, 127 runs (166 atoms): 113 to 1,209 s each on 16 vCPUs (AMD EPYC, Intel Xeon).", "HSE06 single point, 4 runs (166 atoms): 428 to 587 s each on 16 vCPUs (AMD EPYC)."]}